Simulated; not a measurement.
{"material": "amorphous SiO₂/largely crystalline HfO₂ with an oxide layer of 50% Ca and 50% U", "family": "dipole layers between amorphous silica and largely crystalline hafnia", "design": {"dopant": "U", "codopant": "Ca", "share": 50}, "added_cations_1e14_per_cm2": {"Ca": 3.63, "U": 3.63}, "method": "Learned potentials made this structure. NEP89 quenched the two films, and PET-MAD relaxed them, and then, with every mass set to 25 u, melted the middle of the stack at 5000 K, held it at 3200 K for 4.5 ps, cooled it to 1400 K in 9 ps and then to 100 K, and relaxed it. r²SCAN at 500 eV (PAW, Γ point, dipole correction) then relaxed it for up to 12 steps, towards 0.12 eV/Å. Atoms tagged 0 stayed where the potentials put them, and those tagged 2 moved as one body. The undoped stacks' and crystalline oxides' values were calculated beforehand in the DFT code, with the same PAW files. A threshold shift is the vacuum step of a blank, which is the same stack with a layer of HfO₂, less this stack's.", "check_against_measurements": "This method missed its check: for six elements, differences between mean shifts were 0.32 V off, where 0.25 was allowed and predicting no change gives 0.44. That supports a large change's direction, and not its size. The other quantities are unchecked. No measured shift was compared for Ca. No measured shift was compared for U.", "limits": "There is no silicon channel, gate metal or fixed charge, and the layer was put at the interface by hand. The potentials have no explicit long-range electrostatics. PET-MAD's energies favour large dipoles more than r²SCAN's do, so it probably exaggerates differences between layers. The slab's free faces can set its gap. The melt's height is fixed by an assumed volume for each oxide, which the added thickness mostly repeats.", "note": "This is one small glass. Its step scatters from glass to glass by 0.6 to 1.2 V, depending on the layer, so only the mean of many is a prediction. A state's shares are as the DFT code divides it among the atoms, and another division would give other shares.", "zero_of_the_shifts": "The blank only adds HfO₂ to HfO₂, which should shift nothing, yet its vacuum step lies 0.26 ± 0.05 V from that of the stack with no layer, for an unknown cause. So the zero of these shifts is unsure by about that much, and those from the blank were mostly more negative than the measured ones.", "threshold_shift_of_all_cells_V": {"mean": -0.321, "standard_error": 0.074, "cells": 124, "mean_from_the_stack_with_no_layer": -0.041}, "r2SCAN": {"vacuum_step_hafnia_less_silica_eV": -0.632, "slab_gap_eV": 0.693, "highest_filled_state_shares": {"Si": 0.0, "O": 0.95, "Hf": 0.04, "U": 0.0, "Ca": 0.0}, "lowest_empty_state_shares": {"Si": 0.0, "O": 0.09, "Hf": 0.0, "U": 0.91, "Ca": 0.0}, "threshold_shift_V": -0.847, "largest_force_left_eV_per_angstrom": 0.107, "dopants": {"Ca": {"effective_coordination_number": 5.34, "oxygen_bond_angstrom": 2.369, "share_of_its_oxygens_on_Si": 0.55, "share_of_its_oxygens_on_Hf": 0.36}, "U": {"effective_coordination_number": 4.26, "oxygen_bond_angstrom": 1.999, "share_of_its_oxygens_on_Si": 0.25, "share_of_its_oxygens_on_Hf": 0.45}}, "Si_O_Si_bridges": 41, "oxygens_on_one_Si": 14, "O_O_bonds": 0}, "structure_from_the_learned_potentials": {"cell_angstrom": [10.5, 10.5, 30.0], "elements": "Si O Si O O O O O O Si O O Si O O O Si O O O Si O O O Si O O O O O Si O Si Si Si Si Si Si O O O O O Si Si O O O Si O O Si O Si Si O O Si O Si O O O O Si O O O O O Si O O Hf O O O O O O O O Hf Hf O Hf O O Hf O O O O O O O O O Hf Hf Hf Hf Hf Hf Hf O Hf O O O O O Hf Hf Hf Hf O O O Hf O O O Hf O O O Hf O O O O O Hf Hf O O O O Hf O Hf O O U O O Ca O Ca O O O Ca O Ca O U O O O O O O U U O O", "tags": "001010011000010001111111000001010000111000110110110101100110010001101110211221221112112121212112221212111221111211212211222211222212122112121221111111111111111111111111", "positions_angstrom": [[4.132, 8.754, 6.109], [2.688, 8.373, 5.407], [10.019, 3.93, 16.102], [7.721, 10.191, 6.47], [0.399, 4.124, 14.685], [3.812, 10.216, 6.717], [1.936, 1.716, 6.227], [5.368, 1.078, 9.743], [3.103, 7.413, 12.328], [5.612, 3.394, 6.821], [0.353, 2.418, 8.317], [10.269, 0.332, 6.823], [8.254, 7.881, 8.644], [9.281, 2.69, 10.502], [8.756, 3.938, 8.079], [3.432, 5.638, 8.527], [9.342, 2.672, 8.91], [2.749, 4.73, 12.08], [0.087, 7.525, 18.591], [8.921, 5.805, 13.921], [4.19, 8.144, 11.312], [3.861, 3.074, 10.482], [9.665, 5.288, 16.818], [1.587, 6.381, 10.377], [0.407, 1.832, 6.779], [3.043, 1.366, 8.496], [9.001, 9.326, 8.627], [4.945, 4.82, 6.397], [0.233, 7.231, 5.728], [10.262, 4.345, 12.151], [9.237, 6.753, 6.167], [3.557, 7.945, 9.841], [8.638, 3.799, 6.452], [2.546, 6.866, 9.152], [3.883, 5.871, 6.972], [1.753, 7.31, 6.254], [2.078, 6.168, 11.922], [5.13, 4.439, 16.585], [10.036, 8.224, 15.188], [9.83, 2.774, 5.951], [2.514, 5.866, 6.077], [5.71, 3.415, 8.425], [1.363, 2.574, 11.208], [10.347, 2.81, 11.708], [7.04, 8.724, 6.251], [5.004, 1.426, 17.503], [1.614, 6.5, 15.811], [8.46, 1.379, 8.432], [4.46, 2.294, 9.218], [9.944, 1.789, 12.916], [4.424, 7.41, 6.997], [10.281, 5.173, 13.532], [5.634, 8.903, 5.447], [7.057, 8.114, 11.22], [5.735, 0.1, 10.961], [9.16, 6.843, 7.79], [8.917, 5.226, 5.739], [2.807, 3.127, 11.735], [8.006, 7.322, 10.159], [3.354, 1.25, 6.928], [6.888, 8.104, 7.772], [4.547, 0.227, 14.967], [7.098, 3.296, 6.155], [4.581, 2.198, 6.416], [8.854, 0.055, 7.582], [1.633, 9.696, 14.028], [5.952, 5.911, 16.395], [1.863, 7.658, 7.874], [9.577, 9.987, 11.596], [5.62, 7.372, 11.457], [8.494, 1.452, 15.847], [8.114, 7.74, 5.504], [9.145, 1.654, 24.539], [6.59, 1.935, 18.713], [2.73, 5.269, 20.953], [6.336, 1.652, 24.589], [9.146, 5.156, 24.536], [7.968, 8.584, 20.96], [1.406, 3.403, 22.777], [3.902, 8.653, 24.54], [3.684, 5.133, 16.973], [7.981, 5.211, 20.989], [6.731, 8.632, 19.249], [10.44, 10.401, 24.166], [1.251, 9.088, 16.868], [3.729, 3.467, 20.49], [3.896, 1.659, 24.535], [2.53, 3.336, 18.897], [7.774, 1.654, 23.066], [5.226, 2.12, 20.271], [3.937, 6.902, 22.58], [7.612, 8.613, 12.667], [9.152, 8.655, 24.539], [7.967, 3.502, 19.039], [7.968, 6.857, 18.961], [3.893, 5.157, 24.54], [6.335, 5.152, 24.59], [3.931, 3.41, 22.58], [6.78, 5.206, 19.324], [5.19, 6.903, 24.166], [4.051, 6.864, 20.485], [2.525, 5.154, 23.064], [9.338, 3.493, 20.495], [9.442, 6.997, 20.371], [1.6, 8.763, 19.316], [6.656, 3.404, 22.776], [10.443, 6.903, 24.161], [2.331, 1.156, 16.606], [6.191, 0.074, 19.46], [8.148, 1.586, 20.887], [0.093, 8.752, 20.757], [9.182, 3.402, 22.582], [4.381, 7.045, 17.158], [1.435, 1.818, 18.354], [7.773, 5.154, 23.065], [4.398, 0.138, 20.51], [9.185, 10.402, 22.582], [1.087, 5.154, 24.587], [5.761, 3.867, 18.019], [9.523, 0.05, 20.427], [1.086, 1.652, 24.593], [6.342, 8.655, 24.591], [6.66, 10.402, 22.774], [5.186, 3.404, 24.164], [5.198, 8.643, 20.617], [5.48, 6.826, 18.911], [6.661, 6.905, 22.779], [5.193, 10.402, 24.164], [1.41, 10.404, 22.777], [3.936, 10.4, 22.583], [8.598, 9.736, 18.849], [9.186, 6.905, 22.579], [5.206, 5.009, 20.55], [2.529, 8.655, 23.066], [2.522, 1.654, 23.066], [2.848, 1.588, 20.977], [10.389, 5.168, 20.055], [1.412, 6.905, 22.772], [0.051, 1.99, 19.971], [10.436, 3.402, 24.166], [3.189, 10.267, 18.866], [7.778, 8.654, 23.067], [1.093, 8.652, 24.589], [2.721, 8.543, 20.962], [9.757, 9.136, 17.081], [0.937, 6.355, 13.088], [0.496, 10.433, 18.808], [5.308, 1.986, 13.858], [3.204, 2.302, 13.034], [8.07, 6.482, 15.739], [2.915, 7.207, 18.693], [5.398, 8.912, 17.486], [9.84, 0.547, 15.694], [1.439, 1.569, 14.522], [7.605, 0.894, 14.511], [1.301, 5.38, 18.131], [5.274, 3.484, 15.359], [4.041, 10.388, 16.762], [6.537, 0.882, 12.129], [8.002, 8.585, 16.713], [3.566, 8.304, 15.79], [7.736, 1.19, 17.207], [6.742, 9.482, 10.372], [8.743, 3.028, 15.616], [8.54, 0.049, 12.927], [1.62, 8.036, 14.847], [0.429, 3.033, 17.125], [4.446, 9.742, 11.555]]}, "structure_after_r2SCAN": {"cell_angstrom": [10.5, 10.5, 30.0], "elements": "Si O Si O O O O O O Si O O Si O O O Si O O O Si O O O Si O O O O O Si O Si Si Si Si Si Si O O O O O Si Si O O O Si O O Si O Si Si O O Si O Si O O O O Si O O O O O Si O O Hf O O O O O O O O Hf Hf O Hf O O Hf O O O O O O O O O Hf Hf Hf Hf Hf Hf Hf O Hf O O O O O Hf Hf Hf Hf O O O Hf O O O Hf O O O Hf O O O O O Hf Hf O O O O Hf O Hf O O U O O Ca O Ca O O O Ca O Ca O U O O O O O O U U O O", "tags": "001010011000010001111111000001010000111000110110110101100110010001101110211221221112112121212112221212111221111211212211222211222212122112121221111111111111111111111111", "positions_angstrom": [[4.132, 8.754, 6.109], [2.688, 8.373, 5.407], [10.06, 4.246, 16.055], [7.721, 10.191, 6.47], [0.429, 4.391, 14.62], [3.812, 10.216, 6.717], [1.936, 1.716, 6.227], [5.374, 1.147, 9.751], [3.125, 7.538, 12.317], [5.612, 3.394, 6.821], [0.353, 2.418, 8.317], [10.269, 0.332, 6.823], [8.254, 7.881, 8.644], [9.27, 2.773, 10.492], [8.756, 3.938, 8.079], [3.432, 5.638, 8.527], [9.342, 2.672, 8.91], [2.768, 4.88, 12.04], [0.118, 8.001, 18.467], [8.898, 6.03, 13.808], [4.233, 8.203, 11.285], [3.826, 3.167, 10.415], [9.727, 5.645, 16.704], [1.559, 6.472, 10.372], [0.407, 1.832, 6.779], [3.043, 1.366, 8.496], [9.001, 9.326, 8.627], [4.945, 4.82, 6.397], [0.233, 7.231, 5.728], [10.229, 4.527, 12.092], [9.237, 6.753, 6.167], [3.618, 7.912, 9.823], [8.638, 3.799, 6.452], [2.546, 6.866, 9.152], [3.883, 5.871, 6.972], [1.753, 7.31, 6.254], [2.082, 6.314, 11.914], [5.217, 4.897, 16.427], [10.049, 8.534, 15.152], [9.83, 2.774, 5.951], [2.514, 5.866, 6.077], [5.71, 3.415, 8.425], [1.348, 2.73, 11.212], [10.33, 2.99, 11.683], [7.04, 8.724, 6.251], [5.12, 1.833, 17.294], [1.683, 6.87, 15.746], [8.46, 1.379, 8.432], [4.448, 2.332, 9.201], [9.907, 1.993, 12.907], [4.424, 7.41, 6.997], [10.264, 5.392, 13.459], [5.634, 8.903, 5.447], [7.106, 8.218, 11.236], [5.75, 0.16, 10.948], [9.16, 6.843, 7.79], [8.917, 5.226, 5.739], [2.811, 3.281, 11.688], [8.034, 7.388, 10.186], [3.354, 1.25, 6.928], [6.888, 8.104, 7.772], [4.526, 0.638, 14.864], [7.098, 3.296, 6.155], [4.581, 2.198, 6.416], [8.854, 0.055, 7.582], [1.576, 10.018, 13.899], [6.02, 6.381, 16.257], [1.863, 7.658, 7.874], [9.44, 10.328, 11.512], [5.677, 7.474, 11.51], [8.521, 1.806, 15.754], [8.114, 7.74, 5.504], [9.226, 2.139, 24.427], [6.637, 2.388, 18.574], [2.803, 5.757, 20.83], [6.417, 2.137, 24.477], [9.227, 5.642, 24.424], [8.042, 9.071, 20.841], [1.487, 3.888, 22.665], [3.982, 9.138, 24.428], [3.769, 5.565, 16.838], [8.049, 5.675, 20.865], [6.784, 9.095, 19.13], [10.521, 10.886, 24.053], [1.319, 9.508, 16.747], [3.79, 3.952, 20.381], [3.977, 2.144, 24.423], [2.595, 3.827, 18.778], [7.854, 2.139, 22.954], [5.272, 2.588, 20.106], [4.018, 7.387, 22.468], [7.694, 8.796, 12.658], [9.232, 9.14, 24.427], [8.03, 3.941, 18.929], [8.029, 7.31, 18.851], [3.974, 5.642, 24.428], [6.416, 5.637, 24.478], [4.012, 3.895, 22.468], [6.855, 5.656, 19.199], [5.271, 7.388, 24.054], [4.12, 7.336, 20.372], [2.605, 5.639, 22.952], [9.403, 3.946, 20.386], [9.495, 7.45, 20.275], [1.661, 9.221, 19.2], [6.737, 3.889, 22.664], [10.524, 7.388, 24.049], [2.385, 1.606, 16.517], [6.249, 0.534, 19.349], [8.226, 2.046, 20.771], [0.17, 9.2, 20.649], [9.263, 3.887, 22.47], [4.441, 7.478, 17.044], [1.553, 2.23, 18.355], [7.854, 5.639, 22.953], [4.463, 0.598, 20.408], [9.266, 10.887, 22.47], [1.167, 5.639, 24.475], [5.867, 4.315, 17.842], [9.581, 0.497, 20.339], [1.166, 2.137, 24.481], [6.423, 9.14, 24.479], [6.74, 10.887, 22.662], [5.266, 3.889, 24.051], [5.272, 9.109, 20.502], [5.543, 7.288, 18.788], [6.742, 7.39, 22.667], [5.274, 10.887, 24.052], [1.49, 10.889, 22.665], [4.016, 10.885, 22.471], [8.665, 10.144, 18.748], [9.266, 7.39, 22.467], [5.272, 5.468, 20.403], [2.609, 9.14, 22.954], [2.603, 2.139, 22.954], [2.903, 2.064, 20.839], [10.447, 5.629, 19.939], [1.493, 7.39, 22.66], [0.142, 2.434, 19.915], [10.517, 3.887, 24.054], [3.19, 10.808, 18.764], [7.858, 9.139, 22.955], [1.173, 9.137, 24.477], [2.81, 9.051, 20.832], [9.77, 9.551, 17.004], [0.929, 6.546, 13.039], [0.517, 10.868, 18.682], [5.373, 2.368, 13.789], [3.24, 2.494, 12.993], [8.154, 6.876, 15.609], [2.971, 7.672, 18.569], [5.394, 9.379, 17.394], [9.832, 0.863, 15.509], [1.486, 1.866, 14.463], [7.575, 1.244, 14.462], [1.357, 5.804, 18.041], [5.364, 3.972, 15.177], [4.034, 10.814, 16.662], [6.569, 0.953, 12.114], [8.011, 8.996, 16.617], [3.608, 8.71, 15.653], [7.851, 1.541, 17.152], [6.751, 9.547, 10.35], [8.77, 3.378, 15.533], [8.537, 0.271, 12.963], [1.654, 8.387, 14.766], [0.436, 3.352, 17.097], [4.458, 9.806, 11.513]]}, "run_times": ["melt and quench of 2 cells with the learned potential PET-MAD, 64 runs (168 atoms): 3,967 to 7,503 s each on 4 vCPUs (AMD EPYC).", "r²SCAN relaxation, 128 runs (168 atoms): 435 to 2,648 s each on 16 vCPUs (AMD EPYC, Intel Xeon).", "HSE06 single point, 4 runs (168 atoms): 721 to 2,052 s each on 16 vCPUs (AMD EPYC, Intel Xeon)."]}